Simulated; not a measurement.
{"formula": "ZnP", "space_group": "Pbca", "property": "elastic stiffness", "method": {"name": "r²SCAN, from the stresses under strains of about 1% with the atoms relaxed, at 0 K", "program": "dft", "known_error": "In our tests of r²SCAN on semiconductors and insulators without moments, the bulk modulus was typically 6% from the measured one (167 crystals), and the shear modulus 4%, mostly too high (57)."}, "notes": ["The constants are the independent ones, in Voigt's notation, with x along a and y in the plane of a and b.", "The first three moduli are a polycrystal's, as Hill's means of Reuss's and Voigt's bounds, and they give the sound speeds and the Debye temperature. The hydrostatic bulk modulus is a single crystal's, in the limit of zero pressure. The minimum conductivity is Cahill's estimate of what vibrations alone would carry in the same solid fully disordered, at high temperature, and isn't the crystal's.", "An elastically stable crystal can still have unstable vibrations."], "values": {"bulk_modulus_GPa": 85.7, "shear_modulus_GPa": 55.0, "young_modulus_GPa": 136, "poisson_ratio": 0.24, "elastically_stable": true, "elastic_constants_GPa": {"C11": 153, "C12": 54.6, "C13": 44.4, "C22": 176, "C23": 44.6, "C33": 157, "C44": 40.7, "C55": 66.0, "C66": 58.4}, "density_g_per_cm3": 4.66, "hydrostatic_bulk_modulus_GPa": 85.4, "bulk_modulus_bounds_GPa": [85.4, 85.9], "shear_modulus_bounds_GPa": [54.2, 55.8], "universal_anisotropy_index": 0.16, "bulk_over_shear_modulus": 1.56, "young_moduli_along_x_y_z_GPa": [129, 151, 139], "linear_compressibilities_along_x_y_z_per_TPa": [4.13, 3.31, 4.27], "longitudinal_sound_speed_km_per_s": 5.84, "transverse_sound_speed_km_per_s": 3.44, "mean_sound_speed_km_per_s": 3.81, "debye_temperature_K": 440, "minimum_lattice_thermal_conductivity_W_per_m_K": 1.1}, "structure": {"cell": {"a": 5.404, "b": 6.97, "c": 7.292}, "sites": [["Zn", "8c", 0.0305, 0.1186, 0.1359], ["P", "8c", 0.1309, 0.5675, 0.9052]], "relaxed_in": "r²SCAN", "starting_structure": "a calculated one, made by putting other elements into a structure from the Materials Project or the Crystallography Open Database and relaxing it with the learned potential PET-OMat"}, "ground_state": {"method": "r²SCAN", "program": "dft", "energy_above_hull_meV_per_atom": 43, "magnetic_order": "none"}, "notes_on_the_results": {"notes": ["The remaining notes are on the crystal's structure and ground state.", "At its size, the gap in r²SCAN is typically 20 to 40% too narrow, by our tests, and can be under half the real one."]}, "run_times": {"this_property": ["r²SCAN relaxation in a fixed cell for the elastic constants, 5 runs (16 atoms, 72 k-points): from 27 s to 56 s (both of those: 4 steps) on 4 vCPUs (Intel Xeon), summing to 3.4 min.", "r²SCAN relaxation in a fixed cell for the elastic constants (16 atoms, 72 k-points, 4 steps): 8 s on 16 vCPUs (AMD EPYC).", "Together these used 16 vCPU-minutes."]}}